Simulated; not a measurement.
{"material": "amorphous Al₀.₆La₀.₄O₀.₉₁N₀.₃₉ on GaN", "family": "amorphous insulators on GaN and silicon carbide", "design": {"channel": "GaN", "host": "Al", "guest": "La", "share": 0.4, "nitrogen": 0.3}, "what": "one periodic stack of amorphous Al₀.₆La₀.₄O₀.₉₁N₀.₃₉ and GaN(0001), with two interfaces", "formula": "Al30Ga120La20H18N142O51", "method": "Quenched from the melt with the learned potential PET-MAD, and partly relaxed in r²SCAN with the channel's inner planes held. The barriers use this stack's line-up, HSE06 edges for the channel, and dielectric-dependent PBE0 edges for the vibrating glass. The channel is two mirrored halves, whose backs are capped with hydrogen and face each other across a gap.", "check_against_measurements": {"summary": "Barriers for holes were compared with 18 photoemission values from three groups, mostly of simple oxides on GaN. A change of insulator within one group's values was 0.63 eV off, against 1.03 eV for predicting no change, but among the metal oxides alone it was hardly better than predicting no change. Barriers for electrons failed the same check (1.6 eV off, no better than no change), and oxynitrides, the interface's own dipole and the other properties are unchecked.", "properties": {"barrier for holes": {"bar": "missed, with an error in a change of 0.63 eV, where 0.5 was allowed and predicting no change gives 1.03", "least_change_taken_as_resolved": "0.65 eV"}}, "failed": {"barrier for electrons": "an error in a change of 1.63 eV, against a bar of 0.50 and 1.60 for predicting no change"}}, "known_limit": "Against 12 measured cases on GaN and SiC, ten of this method's conduction edges were within about 0.8 eV, as often high as low. MgO's was about 3 eV too low, and that of an oxide of Al and Ti 1.5 eV too high. So a change in the barrier for electrons between insulators was no better than predicting none.", "caveats": ["By our own rule, a cell is partly crystallised if its cations' strongest Bragg peak is over half a perfect crystal's. Glassy ones have 0.15 to 0.4 of it, and some lie between.", "The hybrid's gaps of these glasses can miss those of real films by about 2 eV either way. Silica's is 9.9 eV against a measured 8.9 (Afanas'ev and Stesmans, 2000), and MgO's barriers on GaN are 2.3 eV for holes and 0.1 for electrons, against a measured 1.2 and 2.8 (Supardan and colleagues, 2019)."], "against_photoemission": "This very pair wasn't compared. In the check's Al₂O₃ on GaN, the insulator's conduction edge over the channel's valence edge is 0.13 eV above the median of 3 series of measurements (whose values span 0.8 eV), and the barrier for holes is within 0.1 eV of the median of 2 series of measurements (whose values span 0.8 eV). In the check's Al₀.₆₄Ti₀.₃₆O₁.₆₈ on GaN, the insulator's conduction edge over the channel's valence edge is 1.55 eV above one group's measured value, and the barrier for holes is 0.66 eV above one group's measured value. Nitrogen moves the valence edge, and this design may miss by another amount.", "quench_ps": 13.8, "partly_crystallised": false, "strongest_bragg_peak_of_the_cations": 0.157, "barriers_ev": {"electrons": 1.375, "holes": -0.152}, "r2scan_gap_at_one_k_point_ev": 1.241, "largest_force_left_ev_angstrom": 0.084, "structure_from_learned_potential": {"lattice_angstrom": [[9.567, 5.524, 0.0], [-9.567, 5.524, 0.0], [0.0, 0.0, 47.504]], "sites_fractional": [["Ga", 0.0013, 0.5007, 0.5895], ["Ga", 0.1662, 0.8335, 0.5912], ["Ga", 0.9977, 0.9995, 0.5899], ["Ga", 0.1696, 0.3359, 0.5927], ["Ga", 0.3356, 0.6672, 0.5859], ["Ga", 0.326, 0.1646, 0.5913], ["Ga", 0.5031, 0.5067, 0.5862], ["Ga", 0.6689, 0.8367, 0.5887], ["Ga", 0.5001, 0.0013, 0.5877], ["Ga", 0.6575, 0.3301, 0.5934], ["Ga", 0.8351, 0.6655, 0.5942], ["Ga", 0.8302, 0.1662, 0.5934], ["N", 0.1658, 0.6675, 0.5765], ["N", 0.3307, 0.001, 0.5775], ["N", 0.1644, 0.1677, 0.577], ["N", 0.3306, 0.4977, 0.5754], ["N", 0.5019, 0.835, 0.575], ["N", 0.4945, 0.3315, 0.5777], ["N", 0.676, 0.6729, 0.5765], ["N", 0.8333, 0.0038, 0.5771], ["N", 0.6679, 0.1716, 0.5774], ["N", 0.8299, 0.4967, 0.5792], ["N", 0.9991, 0.8311, 0.5781], ["N", 0.9989, 0.3321, 0.5783], ["Ga", 0.1657, 0.6669, 0.5353], ["Ga", 0.3323, 0.0002, 0.536], ["Ga", 0.1667, 0.1673, 0.5361], ["Ga", 0.3317, 0.4982, 0.5349], ["Ga", 0.5009, 0.8339, 0.5346], ["Ga", 0.4995, 0.3318, 0.5361], ["Ga", 0.6696, 0.6685, 0.5355], ["Ga", 0.8338, 0.0015, 0.536], ["Ga", 0.6685, 0.1687, 0.5363], ["Ga", 0.8321, 0.4995, 0.537], ["Ga", 0.9993, 0.8324, 0.5366], ["Ga", 0.9998, 0.3323, 0.5367], ["N", 0.0, 0.5, 0.5225], ["N", 0.1667, 0.8333, 0.5225], ["N", 0.0, 0.0, 0.5225], ["N", 0.1667, 0.3333, 0.5225], ["N", 0.3333, 0.6667, 0.5225], ["N", 0.3333, 0.1667, 0.5225], ["N", 0.5, 0.5, 0.5225], ["N", 0.6667, 0.8333, 0.5225], ["N", 0.5, 0.0, 0.5225], ["N", 0.6667, 0.3333, 0.5225], ["N", 0.8333, 0.6667, 0.5225], ["N", 0.8333, 0.1667, 0.5225], ["Ga", 0.0, 0.5, 0.4813], ["Ga", 0.1667, 0.8333, 0.4813], ["Ga", 0.0, 0.0, 0.4813], ["Ga", 0.1667, 0.3333, 0.4813], ["Ga", 0.3333, 0.6667, 0.4813], ["Ga", 0.3333, 0.1667, 0.4813], ["Ga", 0.5, 0.5, 0.4813], ["Ga", 0.6667, 0.8333, 0.4813], ["Ga", 0.5, 0.0, 0.4813], ["Ga", 0.6667, 0.3333, 0.4813], ["Ga", 0.8333, 0.6667, 0.4813], ["Ga", 0.8333, 0.1667, 0.4813], ["N", 0.1667, 0.6667, 0.4678], ["N", 0.3333, 1.0, 0.4678], ["N", 0.1667, 0.1667, 0.4678], ["N", 0.3333, 0.5, 0.4678], ["N", 0.5, 0.8333, 0.4678], ["N", 0.5, 0.3333, 0.4678], ["N", 0.6667, 0.6667, 0.4678], ["N", 0.8333, 1.0, 0.4678], ["N", 0.6667, 0.1667, 0.4678], ["N", 0.8333, 0.5, 0.4678], ["N", 0.0, 0.8333, 0.4678], ["N", 1.0, 0.3333, 0.4678], ["Ga", 0.1667, 0.6667, 0.4266], ["Ga", 0.3333, 1.0, 0.4266], ["Ga", 0.1667, 0.1667, 0.4266], ["Ga", 0.3333, 0.5, 0.4266], ["Ga", 0.5, 0.8333, 0.4266], ["Ga", 0.5, 0.3333, 0.4266], ["Ga", 0.6667, 0.6667, 0.4266], ["Ga", 0.8333, 1.0, 0.4266], ["Ga", 0.6667, 0.1667, 0.4266], ["Ga", 0.8333, 0.5, 0.4266], ["Ga", 0.0, 0.8333, 0.4266], ["Ga", 1.0, 0.3333, 0.4266], ["N", 0.0, 0.5, 0.4131], ["N", 0.1667, 0.8333, 0.4131], ["N", 0.0, 0.0, 0.4131], ["N", 0.1667, 0.3333, 0.4131], ["N", 0.3333, 0.6667, 0.4131], ["N", 0.3333, 0.1667, 0.4131], ["N", 0.5, 0.5, 0.4131], ["N", 0.6667, 0.8333, 0.4131], ["N", 0.5, 0.0, 0.4131], ["N", 0.6667, 0.3333, 0.4131], ["N", 0.8333, 0.6667, 0.4131], ["N", 0.8333, 0.1667, 0.4131], ["Ga", 0.0, 0.5, 0.3719], ["Ga", 0.1667, 0.8333, 0.3719], ["Ga", 0.0, 0.0, 0.3719], ["Ga", 0.1667, 0.3333, 0.3719], ["Ga", 0.3333, 0.6667, 0.3719], ["Ga", 0.3333, 0.1667, 0.3719], ["Ga", 0.5, 0.5, 0.3719], ["Ga", 0.6667, 0.8333, 0.3719], ["Ga", 0.5, 0.0, 0.3719], ["Ga", 0.6667, 0.3333, 0.3719], ["Ga", 0.8333, 0.6667, 0.3719], ["Ga", 0.8333, 0.1667, 0.3719], ["N", 0.1667, 0.6667, 0.3585], ["N", 0.3333, 1.0, 0.3585], ["N", 0.1667, 0.1667, 0.3585], ["N", 0.3333, 0.5, 0.3585], ["N", 0.5, 0.8333, 0.3585], ["N", 0.5, 0.3333, 0.3585], ["N", 0.6667, 0.6667, 0.3585], ["N", 0.8333, 1.0, 0.3585], ["N", 0.6667, 0.1667, 0.3585], ["N", 0.8333, 0.5, 0.3585], ["N", 0.0, 0.8333, 0.3585], ["N", 1.0, 0.3333, 0.3585], ["H", 0.3333, 1.0, 0.337], ["H", 0.1667, 0.1667, 0.337], ["H", 0.3333, 0.5, 0.337], ["H", 0.5, 0.8333, 0.337], ["H", 0.6667, 0.6667, 0.337], ["H", 0.6667, 0.1667, 0.337], ["H", 0.8333, 0.5, 0.337], ["H", 0.0, 0.8333, 0.337], ["H", 1.0, 0.3333, 0.337], ["Ga", 0.0111, 0.5086, 0.9974], ["Ga", 0.1603, 0.83, 0.9991], ["Ga", 0.0226, 0.0228, 0.9994], ["Ga", 0.1623, 0.3144, 0.9972], ["Ga", 0.3341, 0.6663, 0.9987], ["Ga", 0.3399, 0.1724, 0.0076], ["Ga", 0.4936, 0.489, 0.9966], ["Ga", 0.6735, 0.8411, 0.0012], ["Ga", 0.4988, 0.9951, 0.0117], ["Ga", 0.6793, 0.3341, 0.9971], ["Ga", 0.8244, 0.6609, 0.9951], ["Ga", 0.8404, 0.1719, 0.0027], ["N", 0.1728, 0.6725, 0.0138], ["N", 0.3314, 0.9986, 0.0133], ["N", 0.1786, 0.1705, 0.0188], ["N", 0.328, 0.4932, 0.0107], ["N", 0.5006, 0.8289, 0.0153], ["N", 0.5119, 0.3343, 0.0135], ["N", 0.6601, 0.6642, 0.012], ["N", 0.8442, 0.0054, 0.0137], ["N", 0.667, 0.1651, 0.0145], ["N", 0.8388, 0.5028, 0.0124], ["N", 0.9955, 0.8374, 0.0106], ["N", 0.0084, 0.3382, 0.0132], ["Ga", 0.1669, 0.6663, 0.0543], ["Ga", 0.3294, 0.9984, 0.0566], ["Ga", 0.1658, 0.1672, 0.0578], ["Ga", 0.3322, 0.4978, 0.0529], ["Ga", 0.4997, 0.8283, 0.0564], ["Ga", 0.5041, 0.3365, 0.055], ["Ga", 0.6663, 0.6653, 0.0534], ["Ga", 0.8352, 0.0005, 0.0548], ["Ga", 0.6701, 0.1708, 0.0561], ["Ga", 0.8353, 0.5016, 0.0533], ["Ga", 0.9975, 0.8332, 0.053], ["Ga", 0.0032, 0.3362, 0.0541], ["N", 0.0, 0.5, 0.0681], ["N", 0.1667, 0.8333, 0.0681], ["N", 0.0, 0.0, 0.0681], ["N", 0.1667, 0.3333, 0.0681], ["N", 0.3333, 0.6667, 0.0681], ["N", 0.3333, 0.1667, 0.0681], ["N", 0.5, 0.5, 0.0681], ["N", 0.6667, 0.8333, 0.0681], ["N", 0.5, 0.0, 0.0681], ["N", 0.6667, 0.3333, 0.0681], ["N", 0.8333, 0.6667, 0.0681], ["N", 0.8333, 0.1667, 0.0681], ["Ga", 0.0, 0.5, 0.1093], ["Ga", 0.1667, 0.8333, 0.1093], ["Ga", 0.0, 0.0, 0.1093], ["Ga", 0.1667, 0.3333, 0.1093], ["Ga", 0.3333, 0.6667, 0.1093], ["Ga", 0.3333, 0.1667, 0.1093], ["Ga", 0.5, 0.5, 0.1093], ["Ga", 0.6667, 0.8333, 0.1093], ["Ga", 0.5, 0.0, 0.1093], ["Ga", 0.6667, 0.3333, 0.1093], ["Ga", 0.8333, 0.6667, 0.1093], ["Ga", 0.8333, 0.1667, 0.1093], ["N", 0.1667, 0.6667, 0.1228], ["N", 0.3333, 1.0, 0.1228], ["N", 0.1667, 0.1667, 0.1228], ["N", 0.3333, 0.5, 0.1228], ["N", 0.5, 0.8333, 0.1228], ["N", 0.5, 0.3333, 0.1228], ["N", 0.6667, 0.6667, 0.1228], ["N", 0.8333, 1.0, 0.1228], ["N", 0.6667, 0.1667, 0.1228], ["N", 0.8333, 0.5, 0.1228], ["N", 0.0, 0.8333, 0.1228], ["N", 1.0, 0.3333, 0.1228], ["Ga", 0.1667, 0.6667, 0.164], ["Ga", 0.3333, 1.0, 0.164], ["Ga", 0.1667, 0.1667, 0.164], ["Ga", 0.3333, 0.5, 0.164], ["Ga", 0.5, 0.8333, 0.164], ["Ga", 0.5, 0.3333, 0.164], ["Ga", 0.6667, 0.6667, 0.164], ["Ga", 0.8333, 1.0, 0.164], ["Ga", 0.6667, 0.1667, 0.164], ["Ga", 0.8333, 0.5, 0.164], ["Ga", 0.0, 0.8333, 0.164], ["Ga", 1.0, 0.3333, 0.164], ["N", 0.0, 0.5, 0.1775], ["N", 0.1667, 0.8333, 0.1775], ["N", 0.0, 0.0, 0.1775], ["N", 0.1667, 0.3333, 0.1775], ["N", 0.3333, 0.6667, 0.1775], ["N", 0.3333, 0.1667, 0.1775], ["N", 0.5, 0.5, 0.1775], ["N", 0.6667, 0.8333, 0.1775], ["N", 0.5, 0.0, 0.1775], ["N", 0.6667, 0.3333, 0.1775], ["N", 0.8333, 0.6667, 0.1775], ["N", 0.8333, 0.1667, 0.1775], ["Ga", 0.0, 0.5, 0.2187], ["Ga", 0.1667, 0.8333, 0.2187], ["Ga", 0.0, 0.0, 0.2187], ["Ga", 0.1667, 0.3333, 0.2187], ["Ga", 0.3333, 0.6667, 0.2187], ["Ga", 0.3333, 0.1667, 0.2187], ["Ga", 0.5, 0.5, 0.2187], ["Ga", 0.6667, 0.8333, 0.2187], ["Ga", 0.5, 0.0, 0.2187], ["Ga", 0.6667, 0.3333, 0.2187], ["Ga", 0.8333, 0.6667, 0.2187], ["Ga", 0.8333, 0.1667, 0.2187], ["N", 0.1667, 0.6667, 0.2322], ["N", 0.3333, 1.0, 0.2322], ["N", 0.1667, 0.1667, 0.2322], ["N", 0.3333, 0.5, 0.2322], ["N", 0.5, 0.8333, 0.2322], ["N", 0.5, 0.3333, 0.2322], ["N", 0.6667, 0.6667, 0.2322], ["N", 0.8333, 1.0, 0.2322], ["N", 0.6667, 0.1667, 0.2322], ["N", 0.8333, 0.5, 0.2322], ["N", 0.0, 0.8333, 0.2322], ["N", 1.0, 0.3333, 0.2322], ["H", 0.3333, 1.0, 0.2536], ["H", 0.1667, 0.1667, 0.2536], ["H", 0.3333, 0.5, 0.2536], ["H", 0.5, 0.8333, 0.2536], ["H", 0.6667, 0.6667, 0.2536], ["H", 0.6667, 0.1667, 0.2536], ["H", 0.8333, 0.5, 0.2536], ["H", 0.0, 0.8333, 0.2536], ["H", 1.0, 0.3333, 0.2536], ["Al", 0.1126, 0.6298, 0.8833], ["Al", 0.4617, 0.9391, 0.8368], ["O", 0.5812, 0.7104, 0.7765], ["O", 0.6446, 0.4995, 0.6855], ["O", 0.046, 0.0193, 0.8432], ["N", 0.1854, 0.9201, 0.6961], ["N", 0.106, 0.6092, 0.7995], ["N", 0.4752, 0.851, 0.8705], ["La", 0.7087, 0.8524, 0.8726], ["N", 0.0956, 0.366, 0.821], ["Al", 0.5596, 0.2526, 0.8921], ["Al", 0.6423, 0.4495, 0.9461], ["N", 0.449, 0.8562, 0.8023], ["O", 0.6687, 0.8853, 0.9638], ["O", 0.3487, 0.4316, 0.7324], ["O", 0.4263, 0.7362, 0.7285], ["O", 0.8376, 0.4278, 0.8342], ["O", 0.3541, 0.7106, 0.9602], ["O", 0.2954, 0.1532, 0.6317], ["Al", 0.3581, 0.9193, 0.8892], ["O", 0.3011, 0.5549, 0.773], ["Al", 0.9692, 0.4297, 0.8093], ["O", 0.7101, 0.2475, 0.8782], ["O", 0.0269, 0.3178, 0.734], ["O", 0.8598, 0.2921, 0.7849], ["O", 0.1829, 0.8149, 0.6301], ["Al", 0.9992, 0.3247, 0.6423], ["O", 0.7875, 0.8179, 0.9145], ["O", 0.6031, 0.1207, 0.8263], ["La", 0.368, 0.0054, 0.6608], ["Al", 0.8879, 0.3584, 0.9461], ["O", 0.6222, 0.3362, 0.6321], ["O", 0.3463, 0.6728, 0.6253], ["N", 0.7934, 0.844, 0.6991], ["O", 0.6978, 0.032, 0.9115], ["O", 0.7524, 0.1263, 0.7369], ["Al", 0.1339, 0.1548, 0.6445], ["N", 0.2149, 0.7652, 0.9087], ["La", 0.1939, 0.4711, 0.7011], ["La", 0.5681, 0.6778, 0.9383], ["N", 0.2294, 0.2779, 0.8732], ["O", 0.6068, 0.6069, 0.7317], ["O", 0.5712, 0.9488, 0.6769], ["O", 0.1605, 0.8261, 0.9608], ["La", 0.0299, 0.7796, 0.8087], ["N", 0.5414, 0.327, 0.857], ["N", 0.2605, 0.7106, 0.6777], ["Al", 0.2114, 0.4084, 0.8525], ["N", 0.0993, 0.1319, 0.683], ["O", 0.0719, 0.0423, 0.9084], ["N", 0.1609, 0.3247, 0.6329], ["Al", 0.9318, 0.5962, 0.734], ["N", 0.4723, 0.44, 0.9577], ["La", 0.2638, 0.7608, 0.7644], ["La", 0.817, 0.464, 0.6606], ["O", 0.8973, 0.1123, 0.8716], ["La", 0.4479, 0.3788, 0.655], ["Al", 0.642, 0.6613, 0.6957], ["Al", 0.6542, 0.0028, 0.6422], ["O", 0.8297, 0.1888, 0.9647], ["O", 0.9477, 0.6461, 0.6953], ["Al", 0.5291, 0.7454, 0.8088], ["O", 0.8507, 0.6539, 0.6329], ["O", 0.7558, 0.6216, 0.8641], ["O", 0.7, 0.8678, 0.8243], ["Al", 0.5843, 0.4963, 0.8748], ["La", 0.5368, 0.3616, 0.729], ["N", 0.6924, 0.3191, 0.9563], ["La", 0.2859, 0.229, 0.9267], ["La", 0.3118, 0.1619, 0.838], ["N", 0.1105, 0.1686, 0.9667], ["O", 0.2335, 0.9444, 0.7879], ["La", 0.9621, 0.7488, 0.9242], ["O", 0.4023, 0.2081, 0.6924], ["N", 0.7767, 0.6333, 0.9562], ["Al", 0.0629, 0.1122, 0.8753], ["Al", 0.6705, 0.282, 0.8432], ["O", 0.9317, 0.2901, 0.9166], ["La", 0.8091, 0.8195, 0.7518], ["Al", 0.1377, 0.7399, 0.6988], ["Al", 0.8698, 0.302, 0.7467], ["O", 0.9314, 0.544, 0.896], ["O", 0.0031, 0.0007, 0.6285], ["Al", 0.2374, 0.5519, 0.8075], ["O", 0.32, 0.233, 0.7927], ["N", 0.4852, 0.6403, 0.6769], ["Al", 0.1961, 0.6949, 0.9457], ["O", 0.3345, 0.9718, 0.8538], ["O", 0.5094, 0.6065, 0.8851], ["La", 0.8655, 0.1009, 0.6969], ["N", 0.9288, 0.7055, 0.7626], ["O", 0.2094, 0.5438, 0.8748], ["N", 0.0341, 0.5265, 0.9578], ["N", 0.8237, 0.1667, 0.6347], ["Al", 0.8745, 0.5602, 0.8621], ["O", 0.5903, 0.4154, 0.9088], ["O", 0.5139, 0.0064, 0.626], ["Al", 0.3112, 0.1026, 0.7697], ["Al", 0.501, 0.6836, 0.6398], ["La", 0.1727, 0.2882, 0.7661], ["Al", 0.3934, 0.661, 0.867], ["Al", 0.201, 0.671, 0.641], ["O", 0.0479, 0.6859, 0.8535], ["Al", 0.4567, 0.6107, 0.749], ["O", 0.2342, 0.1351, 0.7406], ["O", 0.5166, 0.5515, 0.6235], ["La", 0.9083, 0.0944, 0.8171], ["La", 0.5741, 0.0577, 0.946], ["La", 0.6097, 0.0676, 0.7767], ["La", 0.9572, 0.8463, 0.667], ["Al", 0.218, 0.0958, 0.7044], ["O", 0.9766, 0.3538, 0.678], ["O", 0.8094, 0.4143, 0.7347], ["N", 0.4367, 0.0936, 0.9108], ["O", 0.4834, 0.1547, 0.759], ["Al", 0.8139, 0.1843, 0.892], ["O", 0.6468, 0.8461, 0.6285], ["O", 0.9621, 0.0436, 0.7771], ["N", 0.3843, 0.5877, 0.8318], ["Al", 0.4492, 0.7749, 0.6913], ["O", 0.0383, 0.5072, 0.6303], ["O", 0.1093, 0.6251, 0.7285], ["La", 0.8951, 0.0462, 0.9388]]}, "structure_after_r2scan": {"lattice_angstrom": [[9.567, 5.524, 0.0], [-9.567, 5.524, 0.0], [0.0, 0.0, 47.504]], "sites_fractional": [["Ga", 0.0011, 0.5002, 0.5897], ["Ga", 0.1661, 0.833, 0.5913], ["Ga", 0.9975, 0.9985, 0.5899], ["Ga", 0.1683, 0.3345, 0.5925], ["Ga", 0.335, 0.6666, 0.5861], ["Ga", 0.3257, 0.1643, 0.5915], ["Ga", 0.5022, 0.5057, 0.5865], ["Ga", 0.6681, 0.8356, 0.5888], ["Ga", 0.4995, 0.0008, 0.5878], ["Ga", 0.6576, 0.3297, 0.5936], ["Ga", 0.835, 0.6651, 0.5942], ["Ga", 0.8294, 0.1655, 0.5933], ["N", 0.1656, 0.667, 0.5764], ["N", 0.3305, 0.0009, 0.5774], ["N", 0.1641, 0.1667, 0.5768], ["N", 0.3302, 0.4975, 0.5753], ["N", 0.5013, 0.8345, 0.575], ["N", 0.4945, 0.3313, 0.5777], ["N", 0.6753, 0.6721, 0.5766], ["N", 0.8327, 0.0025, 0.5771], ["N", 0.6671, 0.171, 0.5772], ["N", 0.8299, 0.4964, 0.5791], ["N", 0.9991, 0.8306, 0.578], ["N", 0.9982, 0.3317, 0.578], ["Ga", 0.1657, 0.6669, 0.5355], ["Ga", 0.3323, 0.0003, 0.5362], ["Ga", 0.1667, 0.1672, 0.5362], ["Ga", 0.3317, 0.4982, 0.535], ["Ga", 0.5009, 0.834, 0.5348], ["Ga", 0.4993, 0.3317, 0.5363], ["Ga", 0.6697, 0.6685, 0.5358], ["Ga", 0.8337, 0.0013, 0.5361], ["Ga", 0.6683, 0.1687, 0.5365], ["Ga", 0.8321, 0.4994, 0.5372], ["Ga", 0.9993, 0.8323, 0.5368], ["Ga", 0.9997, 0.3323, 0.5368], ["N", 0.0, 0.5, 0.5225], ["N", 0.1667, 0.8333, 0.5225], ["N", 0.0, 0.0, 0.5225], ["N", 0.1667, 0.3333, 0.5225], ["N", 0.3333, 0.6667, 0.5225], ["N", 0.3333, 0.1667, 0.5225], ["N", 0.5, 0.5, 0.5225], ["N", 0.6667, 0.8333, 0.5225], ["N", 0.5, 0.0, 0.5225], ["N", 0.6667, 0.3333, 0.5225], ["N", 0.8333, 0.6667, 0.5225], ["N", 0.8333, 0.1667, 0.5225], ["Ga", 0.0, 0.5, 0.4813], ["Ga", 0.1667, 0.8333, 0.4813], ["Ga", 0.0, 0.0, 0.4813], ["Ga", 0.1667, 0.3333, 0.4813], ["Ga", 0.3333, 0.6667, 0.4813], ["Ga", 0.3333, 0.1667, 0.4813], ["Ga", 0.5, 0.5, 0.4813], ["Ga", 0.6667, 0.8333, 0.4813], ["Ga", 0.5, 0.0, 0.4813], ["Ga", 0.6667, 0.3333, 0.4813], ["Ga", 0.8333, 0.6667, 0.4813], ["Ga", 0.8333, 0.1667, 0.4813], ["N", 0.1667, 0.6667, 0.4678], ["N", 0.3333, 1.0, 0.4678], ["N", 0.1667, 0.1667, 0.4678], ["N", 0.3333, 0.5, 0.4678], ["N", 0.5, 0.8333, 0.4678], ["N", 0.5, 0.3333, 0.4678], ["N", 0.6667, 0.6667, 0.4678], ["N", 0.8333, 1.0, 0.4678], ["N", 0.6667, 0.1667, 0.4678], ["N", 0.8333, 0.5, 0.4678], ["N", 0.0, 0.8333, 0.4678], ["N", 1.0, 0.3333, 0.4678], ["Ga", 0.1667, 0.6667, 0.4266], ["Ga", 0.3333, 1.0, 0.4266], ["Ga", 0.1667, 0.1667, 0.4266], ["Ga", 0.3333, 0.5, 0.4266], ["Ga", 0.5, 0.8333, 0.4266], ["Ga", 0.5, 0.3333, 0.4266], ["Ga", 0.6667, 0.6667, 0.4266], ["Ga", 0.8333, 1.0, 0.4266], ["Ga", 0.6667, 0.1667, 0.4266], ["Ga", 0.8333, 0.5, 0.4266], ["Ga", 0.0, 0.8333, 0.4266], ["Ga", 1.0, 0.3333, 0.4266], ["N", 0.0, 0.5, 0.4131], ["N", 0.1667, 0.8333, 0.4131], ["N", 0.0, 0.0, 0.4131], ["N", 0.1667, 0.3333, 0.4131], ["N", 0.3333, 0.6667, 0.4131], ["N", 0.3333, 0.1667, 0.4131], ["N", 0.5, 0.5, 0.4131], ["N", 0.6667, 0.8333, 0.4131], ["N", 0.5, 0.0, 0.4131], ["N", 0.6667, 0.3333, 0.4131], ["N", 0.8333, 0.6667, 0.4131], ["N", 0.8333, 0.1667, 0.4131], ["Ga", 0.0, 0.5, 0.3719], ["Ga", 0.1667, 0.8333, 0.3719], ["Ga", 0.0, 0.0, 0.3719], ["Ga", 0.1667, 0.3333, 0.3719], ["Ga", 0.3333, 0.6667, 0.3719], ["Ga", 0.3333, 0.1667, 0.3719], ["Ga", 0.5, 0.5, 0.3719], ["Ga", 0.6667, 0.8333, 0.3719], ["Ga", 0.5, 0.0, 0.3719], ["Ga", 0.6667, 0.3333, 0.3719], ["Ga", 0.8333, 0.6667, 0.3719], ["Ga", 0.8333, 0.1667, 0.3719], ["N", 0.1667, 0.6667, 0.3585], ["N", 0.3333, 1.0, 0.3585], ["N", 0.1667, 0.1667, 0.3585], ["N", 0.3333, 0.5, 0.3585], ["N", 0.5, 0.8333, 0.3585], ["N", 0.5, 0.3333, 0.3585], ["N", 0.6667, 0.6667, 0.3585], ["N", 0.8333, 1.0, 0.3585], ["N", 0.6667, 0.1667, 0.3585], ["N", 0.8333, 0.5, 0.3585], ["N", 0.0, 0.8333, 0.3585], ["N", 1.0, 0.3333, 0.3585], ["H", 0.3333, 1.0, 0.337], ["H", 0.1667, 0.1667, 0.337], ["H", 0.3333, 0.5, 0.337], ["H", 0.5, 0.8333, 0.337], ["H", 0.6667, 0.6667, 0.337], ["H", 0.6667, 0.1667, 0.337], ["H", 0.8333, 0.5, 0.337], ["H", 0.0, 0.8333, 0.337], ["H", 1.0, 0.3333, 0.337], ["Ga", 0.0099, 0.5076, 0.9971], ["Ga", 0.1585, 0.8288, 0.999], ["Ga", 0.0212, 0.0218, 0.9993], ["Ga", 0.1598, 0.3128, 0.997], ["Ga", 0.3325, 0.666, 0.9985], ["Ga", 0.3376, 0.1728, 0.0066], ["Ga", 0.4921, 0.4884, 0.9964], ["Ga", 0.6728, 0.8403, 0.0011], ["Ga", 0.4985, 0.9956, 0.0117], ["Ga", 0.6779, 0.3334, 0.9968], ["Ga", 0.8223, 0.6591, 0.9948], ["Ga", 0.8383, 0.1706, 0.0026], ["N", 0.1717, 0.6719, 0.0138], ["N", 0.3305, 0.9988, 0.013], ["N", 0.1773, 0.1704, 0.0188], ["N", 0.3267, 0.4931, 0.0107], ["N", 0.4998, 0.829, 0.0151], ["N", 0.5103, 0.3336, 0.0133], ["N", 0.6592, 0.6638, 0.012], ["N", 0.843, 0.005, 0.0138], ["N", 0.6663, 0.1652, 0.0147], ["N", 0.8379, 0.502, 0.0123], ["N", 0.9943, 0.8362, 0.0108], ["N", 0.0067, 0.3369, 0.0132], ["Ga", 0.1666, 0.6661, 0.0542], ["Ga", 0.329, 0.9987, 0.0562], ["Ga", 0.1658, 0.1674, 0.0576], ["Ga", 0.3317, 0.4976, 0.0527], ["Ga", 0.4996, 0.8282, 0.0561], ["Ga", 0.5038, 0.3362, 0.0547], ["Ga", 0.6661, 0.6651, 0.0532], ["Ga", 0.8353, 0.0006, 0.0546], ["Ga", 0.6702, 0.171, 0.056], ["Ga", 0.8352, 0.5017, 0.0531], ["Ga", 0.9969, 0.8329, 0.0528], ["Ga", 0.0032, 0.3361, 0.0539], ["N", 0.0, 0.5, 0.0681], ["N", 0.1667, 0.8333, 0.0681], ["N", 0.0, 0.0, 0.0681], ["N", 0.1667, 0.3333, 0.0681], ["N", 0.3333, 0.6667, 0.0681], ["N", 0.3333, 0.1667, 0.0681], ["N", 0.5, 0.5, 0.0681], ["N", 0.6667, 0.8333, 0.0681], ["N", 0.5, 0.0, 0.0681], ["N", 0.6667, 0.3333, 0.0681], ["N", 0.8333, 0.6667, 0.0681], ["N", 0.8333, 0.1667, 0.0681], ["Ga", 0.0, 0.5, 0.1093], ["Ga", 0.1667, 0.8333, 0.1093], ["Ga", 0.0, 0.0, 0.1093], ["Ga", 0.1667, 0.3333, 0.1093], ["Ga", 0.3333, 0.6667, 0.1093], ["Ga", 0.3333, 0.1667, 0.1093], ["Ga", 0.5, 0.5, 0.1093], ["Ga", 0.6667, 0.8333, 0.1093], ["Ga", 0.5, 0.0, 0.1093], ["Ga", 0.6667, 0.3333, 0.1093], ["Ga", 0.8333, 0.6667, 0.1093], ["Ga", 0.8333, 0.1667, 0.1093], ["N", 0.1667, 0.6667, 0.1228], ["N", 0.3333, 1.0, 0.1228], ["N", 0.1667, 0.1667, 0.1228], ["N", 0.3333, 0.5, 0.1228], ["N", 0.5, 0.8333, 0.1228], ["N", 0.5, 0.3333, 0.1228], ["N", 0.6667, 0.6667, 0.1228], ["N", 0.8333, 1.0, 0.1228], ["N", 0.6667, 0.1667, 0.1228], ["N", 0.8333, 0.5, 0.1228], ["N", 0.0, 0.8333, 0.1228], ["N", 1.0, 0.3333, 0.1228], ["Ga", 0.1667, 0.6667, 0.164], ["Ga", 0.3333, 1.0, 0.164], ["Ga", 0.1667, 0.1667, 0.164], ["Ga", 0.3333, 0.5, 0.164], ["Ga", 0.5, 0.8333, 0.164], ["Ga", 0.5, 0.3333, 0.164], ["Ga", 0.6667, 0.6667, 0.164], ["Ga", 0.8333, 1.0, 0.164], ["Ga", 0.6667, 0.1667, 0.164], ["Ga", 0.8333, 0.5, 0.164], ["Ga", 0.0, 0.8333, 0.164], ["Ga", 1.0, 0.3333, 0.164], ["N", 0.0, 0.5, 0.1775], ["N", 0.1667, 0.8333, 0.1775], ["N", 0.0, 0.0, 0.1775], ["N", 0.1667, 0.3333, 0.1775], ["N", 0.3333, 0.6667, 0.1775], ["N", 0.3333, 0.1667, 0.1775], ["N", 0.5, 0.5, 0.1775], ["N", 0.6667, 0.8333, 0.1775], ["N", 0.5, 0.0, 0.1775], ["N", 0.6667, 0.3333, 0.1775], ["N", 0.8333, 0.6667, 0.1775], ["N", 0.8333, 0.1667, 0.1775], ["Ga", 0.0, 0.5, 0.2187], ["Ga", 0.1667, 0.8333, 0.2187], ["Ga", 0.0, 0.0, 0.2187], ["Ga", 0.1667, 0.3333, 0.2187], ["Ga", 0.3333, 0.6667, 0.2187], ["Ga", 0.3333, 0.1667, 0.2187], ["Ga", 0.5, 0.5, 0.2187], ["Ga", 0.6667, 0.8333, 0.2187], ["Ga", 0.5, 0.0, 0.2187], ["Ga", 0.6667, 0.3333, 0.2187], ["Ga", 0.8333, 0.6667, 0.2187], ["Ga", 0.8333, 0.1667, 0.2187], ["N", 0.1667, 0.6667, 0.2322], ["N", 0.3333, 1.0, 0.2322], ["N", 0.1667, 0.1667, 0.2322], ["N", 0.3333, 0.5, 0.2322], ["N", 0.5, 0.8333, 0.2322], ["N", 0.5, 0.3333, 0.2322], ["N", 0.6667, 0.6667, 0.2322], ["N", 0.8333, 1.0, 0.2322], ["N", 0.6667, 0.1667, 0.2322], ["N", 0.8333, 0.5, 0.2322], ["N", 0.0, 0.8333, 0.2322], ["N", 1.0, 0.3333, 0.2322], ["H", 0.3333, 1.0, 0.2536], ["H", 0.1667, 0.1667, 0.2536], ["H", 0.3333, 0.5, 0.2536], ["H", 0.5, 0.8333, 0.2536], ["H", 0.6667, 0.6667, 0.2536], ["H", 0.6667, 0.1667, 0.2536], ["H", 0.8333, 0.5, 0.2536], ["H", 0.0, 0.8333, 0.2536], ["H", 1.0, 0.3333, 0.2536], ["Al", 0.1066, 0.6266, 0.8834], ["Al", 0.4573, 0.9366, 0.837], ["O", 0.5733, 0.7059, 0.7768], ["O", 0.6442, 0.4992, 0.6861], ["O", 0.0384, 0.0164, 0.8429], ["N", 0.1844, 0.9205, 0.6959], ["N", 0.1003, 0.6059, 0.7993], ["N", 0.4691, 0.8477, 0.8707], ["La", 0.7033, 0.8469, 0.872], ["N", 0.0902, 0.3634, 0.821], ["Al", 0.5542, 0.2505, 0.892], ["Al", 0.6389, 0.448, 0.946], ["N", 0.4438, 0.8533, 0.8026], ["O", 0.6679, 0.8822, 0.9637], ["O", 0.344, 0.4288, 0.7327], ["O", 0.421, 0.7324, 0.7284], ["O", 0.8313, 0.4253, 0.8344], ["O", 0.351, 0.7093, 0.9601], ["O", 0.2959, 0.1537, 0.6315], ["Al", 0.3527, 0.9164, 0.8891], ["O", 0.2948, 0.5515, 0.7731], ["Al", 0.9633, 0.4272, 0.8094], ["O", 0.7035, 0.2434, 0.8782], ["O", 0.0202, 0.3143, 0.7341], ["O", 0.8542, 0.2903, 0.7849], ["O", 0.1838, 0.8143, 0.6299], ["Al", 0.9975, 0.3224, 0.6425], ["O", 0.784, 0.8175, 0.9144], ["O", 0.6005, 0.117, 0.8267], ["La", 0.3682, 0.0043, 0.6618], ["Al", 0.8832, 0.356, 0.9461], ["O", 0.6238, 0.3366, 0.632], ["O", 0.3446, 0.6714, 0.6253], ["N", 0.7909, 0.8431, 0.6995], ["O", 0.6918, 0.0295, 0.9116], ["O", 0.7458, 0.1255, 0.7365], ["Al", 0.1333, 0.1535, 0.6445], ["N", 0.2097, 0.7626, 0.9086], ["La", 0.19, 0.4716, 0.7023], ["La", 0.5647, 0.6763, 0.938], ["N", 0.2226, 0.2748, 0.8733], ["O", 0.6015, 0.6051, 0.7321], ["O", 0.5699, 0.9474, 0.6769], ["O", 0.1568, 0.8233, 0.9608], ["La", 0.0216, 0.776, 0.8086], ["N", 0.5361, 0.3244, 0.8571], ["N", 0.2598, 0.7111, 0.6779], ["Al", 0.2059, 0.406, 0.8526], ["N", 0.0985, 0.1311, 0.6828], ["O", 0.0671, 0.0378, 0.9077], ["N", 0.1577, 0.3215, 0.6324], ["Al", 0.9287, 0.5963, 0.734], ["N", 0.4694, 0.4386, 0.9576], ["La", 0.2591, 0.7594, 0.7653], ["La", 0.8171, 0.4644, 0.6611], ["O", 0.8903, 0.1077, 0.8719], ["La", 0.4486, 0.378, 0.6558], ["Al", 0.6397, 0.66, 0.6964], ["Al", 0.6529, 0.002, 0.6423], ["O", 0.8272, 0.1878, 0.9647], ["O", 0.9479, 0.6467, 0.695], ["Al", 0.5219, 0.7407, 0.8091], ["O", 0.8515, 0.6545, 0.6328], ["O", 0.7495, 0.6193, 0.8641], ["O", 0.6947, 0.8634, 0.8239], ["Al", 0.5781, 0.493, 0.8748], ["La", 0.5342, 0.3605, 0.7302], ["N", 0.6896, 0.3182, 0.9562], ["La", 0.2816, 0.228, 0.9253], ["La", 0.3045, 0.157, 0.8376], ["N", 0.1083, 0.1643, 0.9668], ["O", 0.2274, 0.9452, 0.7889], ["La", 0.959, 0.7499, 0.9234], ["O", 0.4004, 0.2076, 0.6931], ["N", 0.7737, 0.6316, 0.9561], ["Al", 0.0562, 0.1089, 0.8748], ["Al", 0.6644, 0.2787, 0.8432], ["O", 0.9251, 0.2865, 0.9166], ["La", 0.8025, 0.8186, 0.7528], ["Al", 0.1375, 0.7407, 0.6991], ["Al", 0.8636, 0.3, 0.7469], ["O", 0.9257, 0.542, 0.8962], ["O", 0.0035, 0.9993, 0.6283], ["Al", 0.2308, 0.5483, 0.8076], ["O", 0.3201, 0.2333, 0.7925], ["N", 0.4837, 0.6385, 0.677], ["Al", 0.1916, 0.6917, 0.9455], ["O", 0.3312, 0.9707, 0.8539], ["O", 0.5035, 0.6029, 0.8853], ["La", 0.8646, 0.099, 0.6978], ["N", 0.9242, 0.7064, 0.7621], ["O", 0.203, 0.54, 0.8751], ["N", 0.0326, 0.5224, 0.9577], ["N", 0.8223, 0.1657, 0.6343], ["Al", 0.8683, 0.5577, 0.8622], ["O", 0.5866, 0.4137, 0.9088], ["O", 0.5135, 0.0064, 0.6259], ["Al", 0.3065, 0.1005, 0.7698], ["Al", 0.4987, 0.6817, 0.64], ["La", 0.1669, 0.286, 0.7668], ["Al", 0.3869, 0.6578, 0.8672], ["Al", 0.2, 0.6702, 0.6413], ["O", 0.0418, 0.6829, 0.8538], ["Al", 0.4502, 0.6074, 0.7493], ["O", 0.227, 0.1312, 0.741], ["O", 0.5135, 0.5497, 0.6236], ["La", 0.8992, 0.0947, 0.8173], ["La", 0.566, 0.0531, 0.9453], ["La", 0.6044, 0.062, 0.7768], ["La", 0.9554, 0.8462, 0.6676], ["Al", 0.2159, 0.0957, 0.7047], ["O", 0.9736, 0.3529, 0.6779], ["O", 0.8063, 0.4141, 0.7342], ["N", 0.4304, 0.092, 0.9109], ["O", 0.4768, 0.1484, 0.7586], ["Al", 0.8076, 0.1813, 0.8919], ["O", 0.6442, 0.8446, 0.6284], ["O", 0.9508, 0.0455, 0.7768], ["N", 0.3775, 0.5843, 0.8321], ["Al", 0.4479, 0.7732, 0.6916], ["O", 0.0374, 0.506, 0.6301], ["O", 0.1062, 0.6255, 0.7287], ["La", 0.8916, 0.0459, 0.9383]]}, "definitions": "The barrier for holes is the channel's valence edge less the insulator's, and that for electrons is the insulator's conduction edge less the channel's. By our own rule, the glass's valence edge passes over one filled level for every 20 anions, which in oxides usually puts it 0.2 to 0.7 eV under the highest, and with nitrogen can put it further. Its conduction edge passes over up to as many empty levels that are spread over fewer than ten atoms.", "run_times": ["r²SCAN and HSE06 on the channel's crystal (4 atoms): 11 s on 16 vCPUs (Intel Xeon).", "melt, quench and vibrations of the glass with PET-MAD, 6 runs (115 atoms): 1,053 to 2,786 s each on 4 vCPUs (AMD EPYC, Intel Xeon).", "r²SCAN relaxation of the glass in the DFT code, 6 runs (115 atoms): 162 to 498 s each on 16 vCPUs (AMD EPYC, Intel Xeon).", "levels of the glass in the DFT code, once with HSE06 and twice with dielectric-dependent PBE0, 6 runs (115 atoms): 382 to 1,096 s each on 16 vCPUs (AMD EPYC, Intel Xeon).", "melt and quench of the insulator on the channel with PET-MAD, 10 runs (291 atoms): 947 to 2,076 s each on 16 vCPUs (AMD EPYC).", "r²SCAN relaxation of the stack in the DFT code, 10 runs (381 atoms): 476 to 1,132 s each on 16 vCPUs (Intel Xeon)."]}